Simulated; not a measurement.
{"formula": "CsCdPO4", "space_group": "P2_1", "property": "dielectric response", "method": {"name": "r²SCAN perturbation theory, at 0 K", "program": "dft", "known_error": "In our tests against measurements, in r²SCAN, electronic permittivities of main-group and closed-shell compounds were typically 4% too high (65 crystals), and static ones under 20 were 4% off (85, mostly measured at room temperature)."}, "notes": ["The indices and the reflectance, at normal incidence, hold well below the gap and above the vibrations, and the polarisability is by Clausius and Mossotti's relation. A single permittivity is a mean over directions, and the single index and the reflectance follow from the mean electronic permittivity. The principal indices are listed lowest first, and the birefringence is their spread.", "Tensors have x along a and y in the plane of a and b, and a Born tensor is that of the atom at its site's listed position, with a row for each direction of the field. An element's sites are numbered in the structure's order.", "The listed frequencies are harmonic, at Γ and transverse, with each degenerate set given once. Stability away from Γ wasn't calculated.", "The static permittivity is for a cell that keeps its shape, so it leaves out any part from a piezoelectric strain.", "The remaining notes are on the crystal's structure and ground state.", "The gap in r²SCAN is typically 20 to 30% too narrow, by our tests."], "structure": {"cell": {"a": 9.136, "b": 5.669, "c": 9.546, "beta": 90.18}, "sites": [["Cs", "2a", 0.1807, 0, 0.4847], ["Cs", "2a", 0.3219, 0.9569, 0.9844], ["Cd", "2a", 0.0949, 0.4502, 0.1628], ["Cd", "2a", 0.4272, 0.5101, 0.6584], ["P", "2a", 0.1019, 0.4498, 0.8109], ["P", "2a", 0.4159, 0.4709, 0.3068], ["O", "2a", 0.0486, 0.0736, 0.1833], ["O", "2a", 0.079, 0.1863, 0.774], ["O", "2a", 0.1826, 0.4722, 0.9528], ["O", "2a", 0.1954, 0.5659, 0.6951], ["O", "2a", 0.2512, 0.5163, 0.3322], ["O", "2a", 0.4375, 0.2558, 0.2095], ["O", "2a", 0.4887, 0.6892, 0.2418], ["O", "2a", 0.4911, 0.3994, 0.4472]], "relaxed_in": "r²SCAN", "starting_structure": "a measured one from the Crystallography Open Database"}, "values": {"static_permittivity": 7.35, "electronic_permittivity": 2.72, "ionic_permittivity": 4.63, "refractive_index": 1.65, "principal_refractive_indices": [1.637, 1.65, 1.66], "birefringence": 0.022, "reflectance_below_the_gap": 0.06, "electronic_polarisability_Å3_per_formula_unit": 10.8, "static_permittivity_tensor": [[7.01, 0, 0.15], [0, 8.23, 0], [0.15, 0, 6.82]], "electronic_permittivity_tensor": [[2.7, 0, -0.02], [0, 2.76, 0], [-0.02, 0, 2.7]], "born_charges_e": [{"site": "Cs1", "mean": 1.35, "tensor": [[1.23, -0.05, 0.02], [-0.05, 1.32, 0], [0.05, 0, 1.48]]}, {"site": "Cs2", "mean": 1.35, "tensor": [[1.28, -0.01, -0.03], [-0.01, 1.36, 0.06], [-0.05, 0.07, 1.41]]}, {"site": "Cd1", "mean": 2.25, "tensor": [[2.21, 0.04, 0.18], [-0.23, 2.33, 0.06], [0.06, 0.03, 2.21]]}, {"site": "Cd2", "mean": 2.3, "tensor": [[2.24, 0.04, -0.02], [0.11, 2.47, 0.04], [-0.3, 0.06, 2.18]]}, {"site": "P1", "mean": 3.4, "tensor": [[3.31, 0.57, -0.41], [-0.54, 3.47, 0.22], [0.22, -0.17, 3.42]]}, {"site": "P2", "mean": 3.27, "tensor": [[3.4, -0.12, -0.38], [0.14, 3.52, -0.22], [0.59, -0.29, 2.9]]}, {"site": "O1", "mean": -1.74, "tensor": [[-2.11, -0.57, 0.1], [-0.82, -1.86, 0.09], [0.03, 0.06, -1.25]]}, {"site": "O2", "mean": -1.77, "tensor": [[-1.42, -0.55, 0.03], [-0.29, -2.6, -0.27], [0.02, -0.13, -1.28]]}, {"site": "O3", "mean": -1.71, "tensor": [[-1.29, -0.12, -0.21], [-0.01, -1.32, -0.07], [-0.43, -0.09, -2.5]]}, {"site": "O4", "mean": -1.78, "tensor": [[-2.07, -0.46, 0.84], [-0.19, -1.39, 0.3], [0.68, 0.44, -1.87]]}, {"site": "O5", "mean": -1.7, "tensor": [[-2.55, 0.15, -0.09], [0.12, -1.27, -0.06], [-0.4, -0.05, -1.28]]}, {"site": "O6", "mean": -1.74, "tensor": [[-1.36, 0.28, 0.05], [0.23, -2.2, -0.41], [-0.09, -0.36, -1.67]]}, {"site": "O7", "mean": -1.72, "tensor": [[-1.43, -0.53, 0.22], [-0.6, -2.38, 0.29], [0.08, 0.14, -1.36]]}, {"site": "O8", "mean": -1.77, "tensor": [[-1.45, 0.21, -0.31], [0.23, -1.47, 0.07], [-0.45, 0.15, -2.39]]}], "infrared_active_frequencies_cm-1": [38, 41, 43, 46, 47, 51, 52, 57, 58, 61, 61, 64, 67, 71, 73, 78, 80, 84, 87, 93, 95, 100, 103, 109, 113, 123, 136, 138, 157, 163, 184, 187, 192, 217, 220, 227, 235, 237, 238, 245, 257, 267, 277, 278, 307, 402, 409, 415, 428, 430, 436, 447, 452, 529, 533, 548, 554, 561, 562, 578, 582, 586, 586, 597, 598, 935, 936, 945, 946, 976, 992, 995, 995, 1002, 1006, 1018, 1019, 1033, 1044, 1058, 1077], "permittivity_that_each_adds": [0.17, 0.06, 0.0, 0.0, 0.07, 0.0, 0.08, 0.04, 0.14, 0.06, 0.14, 0.01, 0.03, 0.01, 0.12, 0.07, 0.31, 0.09, 0.07, 0.03, 0.05, 0.0, 0.18, 0.31, 0.34, 0.02, 0.2, 0.09, 0.26, 0.03, 0.04, 0.08, 0.3, 0.03, 0.25, 0.08, 0.1, 0.09, 0.0, 0.01, 0.07, 0.02, 0.0, 0.03, 0.01, 0.0, 0.0, 0.0, 0.0, 0.0, 0.0, 0.01, 0.0, 0.01, 0.02, 0.01, 0.02, 0.0, 0.0, 0.01, 0.04, 0.03, 0.0, 0.01, 0.01, 0.0, 0.0, 0.0, 0.0, 0.09, 0.03, 0.04, 0.05, 0.01, 0.07, 0.04, 0.02, 0.01, 0.01, 0.0, 0.01], "other_optical_frequencies_cm-1": [], "highest_polar_longitudinal_frequency_cm-1": 1091}, "ground_state": {"method": "r²SCAN", "program": "dft", "energy_above_hull_meV_per_atom": 0, "magnetic_order": "none"}, "notes_on_the_results": {"notes": ["Of the 4.63 that the ions add to the mean permittivity, 0.34 comes from the vibration at 113 cm⁻¹ (kinetic energy 69% O and 11% Cd). The lowest vibration that adds 0.1 or more is at 38 cm⁻¹ (68% Cs, 18% O and 10% Cd), and adds 0.17. The polar vibrations' mean frequency, weighted by what each adds and taken over inverse squares, is 90 cm⁻¹.", "The lowest optical vibration's kinetic energy is 68% Cs, 18% O and 10% Cd, and the highest one's 58% O and 42% P."]}, "run_times": {"this_property": ["r²SCAN DFPT Γ-point phonons, permittivity and Born charges with their ground state (28 atoms, 24 k-points, further k-points of its own for the field's response): 3.0 min on 16 vCPUs (Intel Xeon)."]}}